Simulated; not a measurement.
{"material": "amorphous SiO₂/largely crystalline HfO₂ with an oxide layer of 75% Ac and 25% Lu", "family": "dipole layers between amorphous silica and largely crystalline hafnia", "design": {"dopant": "Ac", "codopant": "Lu", "share": 25}, "added_cations_1e14_per_cm2": {"Ac": 5.44, "Lu": 1.81}, "method": "Learned potentials made this structure. NEP89 quenched the two films, and PET-MAD relaxed them, and then, with every mass set to 25 u, melted the middle of the stack at 5000 K, held it at 3200 K for 4.5 ps, cooled it to 1400 K in 9 ps and then to 100 K, and relaxed it. r²SCAN at 500 eV (PAW, Γ point, dipole correction) then relaxed it for up to 12 steps, towards 0.12 eV/Å. Atoms tagged 0 stayed where the potentials put them, and those tagged 2 moved as one body. The undoped stacks' and crystalline oxides' values were calculated beforehand in the DFT code, with the same PAW files. A threshold shift is the vacuum step of a blank, which is the same stack with a layer of HfO₂, less this stack's.", "check_against_measurements": "This method missed its check: for six elements, differences between mean shifts were 0.32 V off, where 0.25 was allowed and predicting no change gives 0.44. That supports a large change's direction, and not its size. The other quantities are unchecked. No measured shift was compared for Ac. No measured shift was compared for Lu.", "limits": "There is no silicon channel, gate metal or fixed charge, and the layer was put at the interface by hand. The potentials have no explicit long-range electrostatics. PET-MAD's energies favour large dipoles more than r²SCAN's do, so it probably exaggerates differences between layers. The slab's free faces can set its gap. The melt's height is fixed by an assumed volume for each oxide, which the added thickness mostly repeats.", "note": "This is one small glass. Its step scatters from glass to glass by 0.6 to 1.2 V, depending on the layer, so only the mean of many is a prediction. A state's shares are as the DFT code divides it among the atoms, and another division would give other shares.", "zero_of_the_shifts": "The blank only adds HfO₂ to HfO₂, which should shift nothing, yet its vacuum step lies 0.26 ± 0.05 V from that of the stack with no layer, for an unknown cause. So the zero of these shifts is unsure by about that much, and those from the blank were mostly more negative than the measured ones.", "threshold_shift_of_all_cells_V": {"mean": -0.499, "standard_error": 0.071, "cells": 128, "mean_from_the_stack_with_no_layer": -0.234}, "r2SCAN": {"vacuum_step_hafnia_less_silica_eV": -2.449, "slab_gap_eV": 3.682, "highest_filled_state_shares": {"O": 0.93, "Si": 0.04, "Hf": 0.0, "Lu": 0.02, "Ac": 0.01}, "lowest_empty_state_shares": {"O": 0.4, "Si": 0.0, "Hf": 0.6, "Lu": 0.0, "Ac": 0.0}, "threshold_shift_V": 0.948, "largest_force_left_eV_per_angstrom": 0.209, "dopants": {"Ac": {"effective_coordination_number": 5.59, "oxygen_bond_angstrom": 2.509, "share_of_its_oxygens_on_Si": 0.62, "share_of_its_oxygens_on_Hf": 0.5}, "Lu": {"effective_coordination_number": 5.8, "oxygen_bond_angstrom": 2.24, "share_of_its_oxygens_on_Si": 0.42, "share_of_its_oxygens_on_Hf": 0.58}}, "Si_O_Si_bridges": 38, "oxygens_on_one_Si": 20, "O_O_bonds": 0}, "structure_from_the_learned_potentials": {"cell_angstrom": [10.5, 10.5, 29.0], "elements": "O Si O O O O Si O O O Si O O O Si O O Si O Si O Si O O O Si O Si Si O Si Si O O O O Si O O O O O Si O O O O O Si Si Si Si O O O O O O O O Si O O Si Si Si O O Si O Si O O Hf O Hf Hf Hf Hf O Hf O Hf Hf O O Hf O Hf O Hf O Hf O O Hf O O O Hf O Hf O O O O O O O O O O Hf O O O O O O O O O O O Hf Hf Hf O Hf O O Hf O O O O Hf O Hf O Hf O O O Lu Ac O Ac O Ac O O Lu O Ac O Ac O O O Ac O O O", "tags": "01010000100110100100010101110100001000111101111011010101101111101001001111221122122112121211222211111221222112212122211112221221111212111222212111111111111111111111", "positions_angstrom": [[2.121, 7.28, 5.05], [6.333, 8.722, 9.79], [10.264, 1.556, 7.785], [6.047, 2.082, 18.088], [2.691, 8.242, 7.539], [8.355, 8.876, 6.604], [4.831, 10.38, 5.934], [0.05, 10.174, 5.824], [5.254, 5.788, 15.757], [6.27, 8.581, 8.172], [0.687, 0.964, 6.561], [1.479, 7.378, 9.735], [1.518, 2.592, 9.692], [10.127, 7.461, 5.421], [1.466, 7.556, 11.362], [0.096, 8.623, 7.837], [5.405, 4.219, 6.2], [5.426, 5.883, 9.976], [1.073, 3.748, 7.39], [0.381, 2.865, 8.544], [3.674, 9.359, 5.355], [9.269, 2.646, 10.898], [3.021, 3.514, 5.527], [7.781, 8.604, 10.44], [0.8, 4.905, 5.066], [6.467, 5.222, 16.622], [2.879, 4.492, 17.967], [0.19, 1.469, 15.144], [0.868, 6.426, 5.634], [6.732, 5.288, 10.748], [1.425, 3.586, 5.814], [3.498, 0.993, 8.156], [4.831, 1.484, 5.459], [4.603, 10.494, 7.526], [5.048, 2.323, 10.57], [6.742, 6.724, 6.442], [9.913, 8.779, 6.374], [4.023, 2.496, 7.758], [3.4, 0.627, 9.727], [2.84, 3.239, 11.911], [9.176, 1.068, 10.848], [7.542, 6.432, 16.898], [6.857, 8.356, 6.686], [4.202, 5.027, 10.696], [1.448, 6.113, 12.145], [9.59, 3.376, 9.44], [5.35, 7.462, 10.293], [1.055, 6.288, 7.252], [9.004, 3.493, 16.673], [6.959, 4.402, 12.105], [1.317, 7.613, 8.142], [6.798, 8.724, 13.742], [0.813, 2.128, 5.411], [2.776, 8.236, 12.047], [2.126, 0.716, 7.304], [4.336, 0.57, 12.377], [10.076, 0.37, 14.137], [6.137, 9.443, 5.69], [5.428, 3.85, 12.59], [7.927, 3.192, 11.649], [4.642, 0.718, 10.803], [0.083, 3.166, 11.817], [1.718, 1.956, 14.862], [5.452, 5.758, 6.813], [4.336, 3.524, 11.365], [3.242, 7.932, 6.022], [4.287, 6.706, 6.206], [5.723, 10.15, 10.286], [4.372, 2.923, 6.215], [5.309, 5.519, 8.42], [1.491, 2.434, 11.333], [8.24, 8.072, 13.401], [4.482, 10.268, 15.964], [4.178, 6.028, 18.758], [2.55, 3.49, 21.929], [4.3, 4.904, 22.415], [2.767, 3.21, 16.12], [9.595, 3.216, 19.924], [4.3, 10.151, 22.428], [6.054, 6.016, 22.135], [5.986, 8.643, 19.776], [9.549, 3.486, 21.933], [0.8, 4.901, 22.415], [2.742, 8.621, 19.89], [7.462, 3.916, 16.217], [2.55, 0.764, 22.132], [9.387, 8.806, 19.872], [4.299, 8.777, 23.9], [0.948, 0.526, 18.421], [7.796, 3.528, 23.888], [4.907, 8.317, 15.964], [7.838, 0.801, 16.379], [9.551, 2.235, 23.517], [2.549, 8.738, 21.945], [4.296, 3.532, 23.886], [0.801, 10.149, 22.428], [0.373, 0.561, 16.502], [9.741, 4.817, 17.314], [9.996, 7.428, 18.477], [8.534, 6.089, 18.552], [0.76, 1.961, 19.846], [7.802, 4.902, 22.418], [0.8, 6.336, 23.946], [6.191, 9.967, 18.269], [4.301, 1.093, 23.945], [6.047, 3.491, 21.931], [6.048, 8.739, 21.945], [0.735, 4.497, 20.197], [8.14, 4.74, 20.031], [0.801, 1.092, 23.947], [0.803, 3.53, 23.886], [7.744, 9.962, 20.299], [2.55, 7.483, 23.524], [4.198, 2.182, 19.832], [7.806, 6.335, 23.949], [9.55, 0.758, 22.137], [6.052, 0.764, 22.135], [0.821, 9.606, 20.207], [2.526, 9.829, 18.262], [6.82, 8.905, 15.402], [2.38, 1.991, 17.861], [9.551, 6.014, 22.131], [9.548, 8.735, 21.944], [4.3, 6.337, 23.944], [5.936, 3.251, 19.72], [7.799, 10.149, 22.43], [6.05, 2.24, 23.516], [10.387, 7.296, 15.121], [2.481, 3.302, 19.677], [9.483, 10.186, 18.41], [5.087, 7.679, 17.896], [2.551, 2.24, 23.514], [7.707, 7.489, 19.731], [2.549, 6.016, 22.13], [5.337, 8.007, 13.706], [3.107, 7.705, 15.322], [7.66, 0.862, 18.4], [7.8, 1.09, 23.95], [9.552, 7.482, 23.524], [0.8, 8.777, 23.9], [6.052, 7.485, 23.526], [4.329, 9.917, 20.208], [7.796, 8.776, 23.902], [4.429, 7.344, 20.285], [8.895, 9.736, 11.757], [3.649, 6.16, 13.455], [9.142, 2.503, 17.972], [6.201, 1.369, 14.78], [7.573, 5.172, 13.33], [1.324, 6.418, 16.685], [2.397, 7.024, 18.771], [9.796, 2.847, 15.411], [4.34, 0.669, 18.143], [4.261, 4.648, 20.258], [9.72, 6.181, 13.174], [7.728, 2.191, 20.055], [2.463, 10.148, 13.447], [4.509, 2.74, 15.658], [2.265, 4.856, 15.134], [0.111, 8.34, 11.864], [9.157, 9.217, 15.852], [7.024, 10.206, 13.109], [1.508, 0.952, 11.879], [5.952, 4.859, 18.203]]}, "structure_after_r2SCAN": {"cell_angstrom": [10.5, 10.5, 29.0], "elements": "O Si O O O O Si O O O Si O O O Si O O Si O Si O Si O O O Si O Si Si O Si Si O O O O Si O O O O O Si O O O O O Si Si Si Si O O O O O O O O Si O O Si Si Si O O Si O Si O O Hf O Hf Hf Hf Hf O Hf O Hf Hf O O Hf O Hf O Hf O Hf O O Hf O O O Hf O Hf O O O O O O O O O O Hf O O O O O O O O O O O Hf Hf Hf O Hf O O Hf O O O O Hf O Hf O Hf O O O Lu Ac O Ac O Ac O O Lu O Ac O Ac O O O Ac O O O", "tags": "01010000100110100100010101110100001000111101111011010101101111101001001111221122122112121211222211111221222112212122211112221221111212111222212111111111111111111111", "positions_angstrom": [[2.121, 7.28, 5.05], [6.375, 8.719, 9.777], [10.264, 1.556, 7.785], [6.073, 2.275, 17.767], [2.691, 8.242, 7.539], [8.355, 8.876, 6.604], [4.831, 10.38, 5.934], [0.05, 10.174, 5.824], [5.152, 5.577, 15.436], [6.27, 8.581, 8.172], [0.687, 0.964, 6.561], [1.494, 7.345, 9.696], [1.536, 2.582, 9.656], [10.127, 7.461, 5.421], [1.502, 7.582, 11.295], [0.096, 8.623, 7.837], [5.405, 4.219, 6.2], [5.471, 5.874, 9.961], [1.073, 3.748, 7.39], [0.381, 2.865, 8.544], [3.674, 9.359, 5.355], [9.316, 2.702, 10.869], [3.021, 3.514, 5.527], [7.849, 8.645, 10.361], [0.8, 4.905, 5.066], [6.484, 5.198, 16.191], [2.86, 4.691, 17.616], [0.175, 1.572, 14.774], [0.868, 6.426, 5.634], [6.78, 5.223, 10.676], [1.425, 3.586, 5.814], [3.498, 0.993, 8.156], [4.831, 1.484, 5.459], [4.603, 10.494, 7.526], [5.103, 2.303, 10.466], [6.742, 6.724, 6.442], [9.913, 8.779, 6.374], [4.023, 2.496, 7.758], [3.4, 0.621, 9.722], [2.891, 3.202, 11.838], [9.171, 1.144, 10.706], [7.566, 6.422, 16.331], [6.857, 8.356, 6.686], [4.255, 5.017, 10.688], [1.445, 6.126, 12.022], [9.619, 3.462, 9.428], [5.438, 7.44, 10.314], [1.055, 6.288, 7.252], [8.921, 3.333, 16.45], [6.968, 4.412, 12.078], [1.317, 7.613, 8.142], [6.794, 8.808, 13.501], [0.813, 2.128, 5.411], [2.844, 8.24, 11.912], [2.126, 0.716, 7.304], [4.397, 0.654, 12.357], [9.976, 0.524, 13.772], [6.137, 9.443, 5.69], [5.471, 3.752, 12.53], [8.024, 3.247, 11.711], [4.662, 0.712, 10.763], [0.138, 3.15, 11.795], [1.701, 2.052, 14.499], [5.452, 5.758, 6.813], [4.377, 3.482, 11.281], [3.242, 7.932, 6.022], [4.287, 6.706, 6.206], [5.714, 10.117, 10.266], [4.372, 2.923, 6.215], [5.309, 5.519, 8.42], [1.529, 2.398, 11.289], [8.23, 8.124, 13.242], [4.314, 10.335, 15.516], [4.163, 6.215, 18.366], [2.494, 3.654, 21.524], [4.244, 5.068, 22.01], [2.652, 3.32, 15.796], [9.567, 3.463, 19.462], [4.244, 10.315, 22.024], [5.998, 6.18, 21.73], [5.873, 8.852, 19.363], [9.492, 3.65, 21.528], [0.744, 5.065, 22.01], [2.679, 8.885, 19.47], [7.436, 3.831, 15.922], [2.493, 0.928, 21.728], [9.301, 8.863, 19.464], [4.242, 8.941, 23.495], [0.762, 0.746, 18.075], [7.74, 3.692, 23.483], [4.882, 8.459, 15.648], [7.824, 1.051, 16.047], [9.494, 2.399, 23.112], [2.493, 8.902, 21.54], [4.24, 3.696, 23.481], [0.745, 10.314, 22.024], [0.395, 0.607, 16.093], [9.469, 4.624, 17.422], [9.805, 7.383, 18.172], [8.194, 6.184, 18.207], [0.688, 2.15, 19.575], [7.746, 5.066, 22.014], [0.743, 6.5, 23.541], [6.006, 10.184, 17.852], [4.244, 1.257, 23.54], [5.991, 3.656, 21.526], [5.991, 8.903, 21.54], [0.716, 4.724, 19.834], [7.974, 4.91, 19.796], [0.744, 1.256, 23.542], [0.746, 3.694, 23.481], [7.678, 10.112, 19.884], [2.494, 7.647, 23.119], [4.118, 2.391, 19.35], [7.749, 6.5, 23.544], [9.494, 0.923, 21.732], [5.996, 0.928, 21.73], [0.723, 9.754, 19.806], [2.467, 10.196, 17.939], [6.769, 9.151, 15.135], [2.087, 2.287, 17.493], [9.495, 6.178, 21.726], [9.492, 8.899, 21.539], [4.244, 6.501, 23.539], [5.924, 3.43, 19.355], [7.742, 10.313, 22.026], [5.994, 2.404, 23.111], [10.421, 7.436, 14.856], [2.42, 3.48, 19.3], [9.393, 10.174, 17.979], [5.222, 7.754, 17.534], [2.495, 2.404, 23.11], [7.55, 7.654, 19.37], [2.492, 6.18, 21.725], [5.346, 8.063, 13.516], [3.107, 7.73, 15.148], [7.581, 0.967, 18.062], [7.744, 1.254, 23.545], [9.495, 7.646, 23.119], [0.744, 8.941, 23.495], [5.996, 7.649, 23.121], [4.263, 10.1, 19.896], [7.739, 8.94, 23.497], [4.347, 7.543, 19.88], [9.01, 9.817, 11.653], [3.643, 6.156, 13.24], [9.325, 2.285, 17.674], [6.126, 1.463, 14.342], [7.473, 5.253, 13.3], [1.169, 6.434, 16.482], [2.438, 7.316, 18.286], [9.874, 2.99, 15.176], [4.257, 1.036, 17.489], [4.246, 4.846, 19.873], [9.705, 6.197, 12.975], [7.74, 2.378, 19.651], [2.462, 10.087, 13.402], [4.364, 2.531, 15.722], [2.14, 4.943, 14.829], [0.176, 8.393, 11.789], [9.136, 9.327, 15.505], [7.058, 10.265, 12.828], [1.534, 0.899, 11.77], [6.087, 5.052, 17.877]]}, "run_times": ["melt and quench of 2 cells with the learned potential PET-MAD, 64 runs (164 atoms): 3,224 to 7,169 s each on 4 vCPUs (AMD EPYC, Intel Xeon).", "r²SCAN relaxation, 128 runs (164 atoms): 343 to 2,541 s each on 16 vCPUs (AMD EPYC, Intel Xeon).", "HSE06 single point, 4 runs (164 atoms): 760 to 2,092 s each on 16 vCPUs (AMD EPYC, Intel Xeon)."]}